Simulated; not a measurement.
{"property": "core-level binding energies and their shifts (XPS)", "surface": "bare Ta(110)", "species": "Cl2 (chlorine), after a reaction on the surface. It is split into 2 × Cl (bonded to the surface's Ta). Within the adsorbate 1 Cl–Cl bond opened.", "structure_from": "r²SCAN+rVV10 in our DFT code relaxed it, after a search with a learned potential. That search was for the whole adsorbate and met this product on the way, so other products may lie lower, and the barrier to it wasn't calculated. In that functional it lies at -7.43 eV from the clean slab and the free adsorbate.", "series": ["Core levels of the products of the adsorption of chlorinating gases on bare Ta(110), changing the gas", "Core levels of the products of the adsorption of Cl2 on the close-packed faces of bare metals, changing the metal"], "slab": "The slab was cut from the bulk crystal, with 4 atomic layers. The lowest 2 are held at the bulk's places. Here its cell has 64 Ta and 2 Cl in all, on 1.23 nm², which makes 0.81 of the added species per nm².", "definition": "A binding energy is the energy that takes one electron out of that atom's core shell, with the other electrons relaxed and the nuclei held, as in the main line of an X-ray photoelectron spectrum (XPS). It counts from the Fermi level. For a shift from a gas, the clean face's work function is added. A shift is this line less the other, so that a positive one is a higher binding energy. Its initial-state part is the change in the depth of the shell's Kohn–Sham level without a hole, and its final-state part is the rest, which is negative where the hole is better screened. Satellites, multiplets and vibrations are left out.", "method": "Plane-wave PAW DFT in VASP 6.6.1, in r²SCAN, RPBE and PBEsol, all on that one structure, with a cutoff of 450 eV, real-space projectors, Gaussian smearing of 0.15 eV, a shifted 3×3 mesh, and the Coulomb kernel cut off across the vacuum. The PAW files are Ta_pv and Cl_GW. Each energy is the difference of two self-consistent total energies, with and without the hole (ΔSCF). The hole is spherical and has no spin, and the rest of the core is frozen. The runs have no spin. The electron goes to the Fermi level. Our own classical correction, for a charge and its mirror image with the calculated dipole, takes out the repulsion of the hole's periodic images. Charges are Bader's, from critic2, and count the hole's own. They're only a rough guide to a shift, since a hole makes its atom's basin swell, and the border between two atoms of one element moves easily. So a species' gain of Bader electrons overstates what the hole draws from the slab, most of all where its atom is bonded to the surface. A bond here is a distance within about 0.4 Å of the sum of two covalent radii.", "scale": "The calculation gives only differences, so each functional is made to match one measured line of each element, which no shift depends on: Cl 2p3/2 at 207.39 eV in HCl gas (as given by Beach, 1985); Ta 4f7/2 at 21.6 eV from the Fermi level in tantalum (as given by the X-Ray Data Booklet).", "known_errors": "Our lab check was on faces of metals, clean and with atoms or small molecules. r²SCAN missed 19 measured shifts of the substrate's own top atoms by 0.07 eV on average, or 20% of their mean size (RPBE by 0.06 eV and PBEsol by 0.06 eV), and by 0.1 at most, and had the right sign in 15 of the 15 of 0.2 eV or more. It missed 34 binding energies by 0.20 eV on average, or 0.05% (RPBE by 0.26 eV and PBEsol by 0.27 eV), and by 0.7 at most. In a change of those from one species or surface to another it missed by 0.29 eV, or 23% of the changes' mean size. That met our own marks. On the molecules by which we chose the PAW files, r²SCAN's shifts differed on average from those of all-electron PySCF, whose whole core relaxes, by 0.09 eV for Cl (3%; 7 molecules; 0.03 eV in the final-state part alone) and 0.19 eV for Ta (6%; 3 molecules; 0.07 eV in the final-state part alone). In tests on Al, Cu or Ru, a line moved by 0.02 eV on average and 0.07 at most with the holes twice as far apart, at the same coverage (6 holes, in PBEsol); by 0.01 eV on average and 0.02 at most with a finer k-mesh (6 holes, in PBEsol); by 0.04 eV on average and 0.14 at most with a cutoff of 600 eV and exact projectors (6 holes, in r²SCAN). At the top of a tall species the holes' distance moved one by 0.11 eV. No thicker slab of a metal was tested. No shift of a surface species from a free molecule was checked against measurements, and such a one also has the error of the face's vacuum level. The lines are for this coverage, and include the field of the species in the other cells. In three PBEsol tests outside metals, a quarter of the coverage moved a line by 0.14 to 0.37 eV, or 14 to 27% of the species' change to the vacuum level. A line also depends on its structure: bonds 0.02 Å shorter moved one molecule's Hf 4f by 0.22 eV.", "substrate": {"about": "Its own lines are of a hole in a supercell of 64 atoms of the bulk crystal, at the slab's calculated lattice. The scales' crystals have lattices of their own, so even a pure metal's line can differ a little from the one that sets its scale.", "binding_energy_eV": {"Ta 4f7/2": {"r²SCAN": 21.57, "RPBE": 21.57, "PBEsol": 21.57}}, "clean_face's_work_function_eV": {"r²SCAN": 4.89, "RPBE": 4.66, "PBEsol": 4.88}, "work_function_with_the_species_in_r²SCAN_eV": 4.66}, "lines": [{"line": "Cl 2p3/2", "atom": "Cl1", "which_is": "Cl, bonded to 3 Ta of the surface", "atoms_like_it_with_itself": 2, "bond_lengths_ang": {"surface Ta": [2.55, 2.55, 2.65]}, "height_over_the_clean_face's_outermost_heavy_atom_ang": 1.9, "binding_energy_eV": {"r²SCAN": 199.72, "RPBE": 199.74, "PBEsol": 199.75}, "shifts": [{"from": "free Cl2's Cl bonded to Cl", "eV": {"r²SCAN": -3.31, "RPBE": -3.44, "PBEsol": -3.27}, "initial-state_part_in_r²SCAN_eV": 0.29, "final-state_part_in_r²SCAN_eV": -3.6}], "in_r²SCAN": {"bader_charge_without_and_with_the_hole_e": [-0.72, -0.17], "species'_gain_of_bader_electrons_with_the_hole": 0.46, "correction_for_the_hole's_images_already_included_eV": 0.0}}, {"line": "Ta 4f7/2", "atom": "Ta2", "which_is": "surface Ta bonded to 10 Ta, and to Cl of the species", "atoms_like_it_with_itself": 6, "bond_lengths_ang": {"Ta": "2.79 to 3.47", "species Cl": [2.55]}, "height_over_the_clean_face's_outermost_heavy_atom_ang": 0.1, "binding_energy_eV": {"r²SCAN": 22.06, "RPBE": 22.03, "PBEsol": 22.04}, "shifts": [{"from": "the substrate's own line", "eV": {"r²SCAN": 0.5, "RPBE": 0.46, "PBEsol": 0.47}, "initial-state_part_in_r²SCAN_eV": 0.61, "final-state_part_in_r²SCAN_eV": -0.11}], "in_r²SCAN": {"bader_charge_without_and_with_the_hole_e": [0.08, -0.6], "range_of_the_like_atoms'_initial-state_shifts_from_this_one_eV": [-0.04, 0.12], "correction_for_the_hole's_images_already_included_eV": 0.0}}], "agreement_of_the_functionals": {"shifts_whose_sign_they_agree_on": 2, "shifts_whose_sign_they_disagree_on": 0, "their_mean_span": "0.10 eV, or 5% of the shifts' mean size"}, "clean_face's_top_atoms'_binding_energies_in_r²SCAN_eV": ["Ta bonded to 10 Ta, 0.0 Å deep: 21.91", "Ta bonded to 14 Ta, 2.2 Å deep: 21.58"], "structure": {"about": "In Å, with z along the outward normal. The atoms with lines are numbered, and the rest of the species and the slab's nearest atoms follow.", "cell_ang": [[11.41, 0.0, 0.0], [-3.803, 10.757, 0.0], [0.0, 0.0, 19.0]], "atoms": ["Cl1 0.00 0.00 0.00", "Ta2 -0.59 -1.69 -1.81", "Cl 3.64 -0.57 0.00", "Ta 1.36 1.17 -1.81", "Ta 2.27 -1.74 -1.81", "Ta 4.23 1.13 -1.81", "Ta 5.19 -1.69 -1.83", "Ta -1.55 1.12 -1.83", "Ta 0.40 -4.30 -1.86", "Ta -1.51 -2.98 -4.12", "Ta 0.40 -0.28 -4.04", "Ta -3.42 -1.64 -1.88", "Ta -2.43 -4.32 -1.87", "Ta 1.34 -2.97 -4.12", "Ta -2.46 -0.28 -4.09"]}, "run_times": ["the ground state of a slab in VASP, in PBEsol and then RPBE and then r²SCAN (66 atoms): 1,743 s on 16 vCPUs (Intel Xeon).", "a core hole of a slab in VASP, in PBEsol and then RPBE and then r²SCAN, 2 runs (66 atoms): 1,581 to 2,369 s each on 16 vCPUs (AMD EPYC)."]}